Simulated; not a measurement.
{"material": "amorphous SiO₂/largely crystalline HfO₂ with an oxide layer of 75% Lu and 25% V", "family": "dipole layers between amorphous silica and largely crystalline hafnia", "design": {"dopant": "Lu", "codopant": "V", "share": 25}, "added_cations_1e14_per_cm2": {"Lu": 5.44, "V": 1.81}, "method": "Learned potentials made this structure. NEP89 quenched the two films, and PET-MAD relaxed them, and then, with every mass set to 25 u, melted the middle of the stack at 5000 K, held it at 3200 K for 4.5 ps, cooled it to 1400 K in 9 ps and then to 100 K, and relaxed it. r²SCAN at 500 eV (PAW, Γ point, dipole correction) then relaxed it for up to 12 steps, towards 0.12 eV/Å. Atoms tagged 0 stayed where the potentials put them, and those tagged 2 moved as one body. The undoped stacks' and crystalline oxides' values were calculated beforehand in the DFT code, with the same PAW files. A threshold shift is the vacuum step of a blank, which is the same stack with a layer of HfO₂, less this stack's.", "check_against_measurements": "This method missed its check: for six elements, differences between mean shifts were 0.32 V off, where 0.25 was allowed and predicting no change gives 0.44. That supports a large change's direction, and not its size. The other quantities are unchecked. No measured shift was compared for Lu. No measured shift was compared for V.", "limits": "There is no silicon channel, gate metal or fixed charge, and the layer was put at the interface by hand. The potentials have no explicit long-range electrostatics. PET-MAD's energies favour large dipoles more than r²SCAN's do, so it probably exaggerates differences between layers. The slab's free faces can set its gap. The melt's height is fixed by an assumed volume for each oxide, which the added thickness mostly repeats.", "note": "This is one small glass. Its step scatters from glass to glass by 0.6 to 1.2 V, depending on the layer, so only the mean of many is a prediction. A state's shares are as the DFT code divides it among the atoms, and another division would give other shares.", "zero_of_the_shifts": "The blank only adds HfO₂ to HfO₂, which should shift nothing, yet its vacuum step lies 0.26 ± 0.05 V from that of the stack with no layer, for an unknown cause. So the zero of these shifts is unsure by about that much, and those from the blank were mostly more negative than the measured ones. This layer's mean shift is negative from the blank and positive from the stack with no layer, so the calculation doesn't show which way it moves a threshold.", "threshold_shift_of_all_cells_V": {"mean": -0.107, "standard_error": 0.081, "cells": 127, "mean_from_the_stack_with_no_layer": 0.166}, "r2SCAN": {"vacuum_step_hafnia_less_silica_eV": -2.298, "slab_gap_eV": 1.894, "highest_filled_state_shares": {"Si": 0.04, "O": 0.95, "Hf": 0.0, "V": 0.0, "Lu": 0.0}, "lowest_empty_state_shares": {"Si": 0.01, "O": 0.28, "Hf": 0.02, "V": 0.68, "Lu": 0.02}, "threshold_shift_V": 1.031, "largest_force_left_eV_per_angstrom": 0.076, "dopants": {"Lu": {"effective_coordination_number": 5.18, "oxygen_bond_angstrom": 2.231, "share_of_its_oxygens_on_Si": 0.47, "share_of_its_oxygens_on_Hf": 0.57}, "V": {"effective_coordination_number": 3.95, "oxygen_bond_angstrom": 1.708, "share_of_its_oxygens_on_Si": 0.25, "share_of_its_oxygens_on_Hf": 0.25}}, "Si_O_Si_bridges": 41, "oxygens_on_one_Si": 15, "O_O_bonds": 0}, "structure_from_the_learned_potentials": {"cell_angstrom": [10.5, 10.5, 29.0], "elements": "Si O Si O O O O O O Si O O Si O O O Si O O O Si O O O Si O O O O O Si O Si Si Si Si Si Si O O O O O Si Si O O O Si O O Si O Si Si O O Si O Si O O O O Si O O O O O Si O O O O Hf O O O O Hf O O Hf O Hf Hf O O O O O Hf O Hf O Hf O Hf Hf Hf O Hf O Hf O Hf O Hf O O Hf O O Hf O Hf O O O O O O Hf Hf Hf Hf O O O O Hf O O O O O O O O O Hf O O O V O O Lu Lu Lu V O O Lu O O O O O O Lu O O Lu O", "tags": "1101011001111011100000001111101011110001110010010010100110011011100100011222211212221212111121121112121222112221121122111211122112222222111122121111111111111111111111", "positions_angstrom": [[9.012, 2.88, 12.513], [6.277, 0.333, 12.017], [9.562, 9.841, 6.367], [0.156, 7.832, 11.869], [8.583, 8.67, 5.759], [8.546, 1.384, 12.405], [7.707, 7.318, 16.534], [3.155, 3.699, 7.922], [9.185, 4.072, 5.662], [4.851, 0.615, 12.651], [2.449, 9.72, 10.441], [8.66, 9.536, 12.08], [7.492, 8.105, 9.613], [2.905, 9.26, 7.655], [5.802, 5.712, 12.797], [5.726, 3.24, 9.85], [2.58, 8.745, 9.187], [1.441, 1.63, 7.358], [7.373, 2.01, 5.842], [2.531, 6.176, 7.372], [7.741, 3.559, 6.293], [5.068, 5.57, 7.652], [2.299, 7.861, 5.432], [6.284, 1.317, 8.113], [7.807, 7.445, 14.937], [1.528, 3.126, 9.71], [9.029, 7.488, 9.846], [7.683, 5.783, 14.573], [4.176, 9.728, 13.194], [8.574, 0.166, 7.384], [2.305, 8.365, 15.42], [7.752, 3.458, 7.949], [4.643, 6.95, 10.371], [6.911, 2.47, 9.093], [7.395, 5.534, 12.918], [7.741, 0.316, 11.279], [7.122, 0.737, 6.857], [2.515, 6.272, 5.755], [0.587, 4.054, 7.378], [6.438, 8.067, 14.353], [3.879, 5.491, 9.829], [0.37, 5.567, 10.39], [2.121, 0.061, 5.454], [1.067, 1.28, 5.789], [9.142, 8.123, 12.58], [4.037, 5.784, 5.278], [10.129, 0.573, 5.455], [1.222, 7.786, 9.363], [3.575, 5.255, 8.207], [0.416, 9.106, 6.879], [10.195, 3.336, 11.532], [7.108, 8.424, 6.458], [3.85, 1.443, 11.716], [5.492, 5.781, 6.092], [1.964, 9.177, 6.329], [7.38, 9.629, 10.07], [4.555, 5.91, 15.416], [1.657, 3.068, 8.094], [7.347, 8.009, 8.018], [0.957, 4.151, 10.966], [6.264, 7.138, 10.247], [6.373, 9.893, 6.299], [3.976, 7.921, 9.295], [2.277, 4.246, 11.833], [0.052, 7.158, 10.294], [0.985, 2.749, 5.08], [1.237, 5.369, 5.207], [7.843, 1.618, 10.133], [6.233, 7.219, 5.826], [6.572, 4.59, 5.766], [0.334, 4.105, 5.777], [1.724, 9.753, 14.811], [6.145, 9.101, 18.194], [2.502, 8.191, 22.1], [0.739, 3.258, 23.915], [4.251, 7.078, 22.386], [5.997, 5.671, 21.901], [0.828, 6.855, 20.197], [4.205, 4.283, 19.813], [7.755, 0.451, 23.851], [5.98, 0.082, 19.733], [4.247, 3.262, 23.913], [0.746, 0.449, 23.857], [4.245, 1.827, 22.388], [9.648, 6.732, 18.277], [0.751, 7.075, 22.393], [9.694, 5.555, 19.849], [7.743, 3.26, 23.911], [5.633, 6.541, 18.052], [9.503, 9.228, 18.139], [0.749, 9.484, 20.016], [0.689, 1.57, 20.277], [9.494, 4.41, 23.488], [6.105, 1.399, 18.211], [5.804, 5.537, 19.817], [2.49, 0.414, 21.903], [9.514, 0.089, 19.799], [5.266, 3.418, 16.331], [0.66, 2.887, 18.689], [2.493, 4.41, 23.488], [2.424, 0.187, 19.772], [5.995, 2.942, 22.093], [0.758, 8.071, 18.379], [4.244, 5.701, 23.854], [0.741, 1.824, 22.386], [4.258, 8.51, 23.915], [7.901, 8.05, 18.454], [0.894, 4.332, 20.096], [5.996, 4.411, 23.482], [7.751, 8.51, 23.912], [6.002, 8.194, 22.091], [4.311, 8.139, 18.101], [9.555, 1.421, 18.28], [9.494, 5.67, 21.907], [2.561, 5.49, 19.735], [0.461, 2.453, 16.493], [9.504, 9.663, 23.484], [9.505, 8.192, 22.099], [2.002, 9.675, 17.873], [2.328, 1.675, 18.38], [4.108, 9.528, 19.594], [0.756, 8.507, 23.92], [8.265, 3.493, 16.418], [4.769, 7.142, 13.815], [7.808, 2.54, 18.344], [7.746, 1.826, 22.382], [6.004, 9.66, 23.483], [7.727, 6.588, 20.079], [4.273, 1.465, 20.215], [5.999, 0.418, 21.901], [7.742, 5.703, 23.86], [7.751, 7.077, 22.387], [4.248, 0.451, 23.856], [2.492, 2.938, 22.103], [9.5, 0.417, 21.896], [2.488, 5.666, 21.905], [2.933, 3.51, 14.946], [2.67, 7.412, 14.122], [3.752, 8.501, 16.212], [2.265, 4.275, 17.918], [0.745, 5.699, 23.865], [2.503, 9.66, 23.488], [7.75, 1.604, 20.214], [9.493, 2.945, 22.094], [3.762, 1.314, 16.286], [9.851, 3.509, 15.651], [6.556, 4.147, 18.54], [3.979, 7.332, 11.823], [2.433, 8.944, 12.365], [1.776, 0.684, 16.395], [4.301, 2.688, 18.364], [4.275, 2.538, 15.224], [9.695, 2.994, 14.037], [5.065, 1.723, 13.925], [2.349, 5.408, 16.06], [7.87, 4.057, 12.516], [0.167, 4.951, 15.72], [8.267, 6.745, 12.266], [2.619, 6.898, 18.271], [9.134, 8.068, 14.24], [1.241, 7.513, 16.31], [6.398, 5.246, 16.44], [9.286, 3.894, 18.869], [4.263, 6.844, 20.257], [3.811, 3.196, 10.705], [7.784, 9.487, 20.028]]}, "structure_after_r2SCAN": {"cell_angstrom": [10.5, 10.5, 29.0], "elements": "Si O Si O O O O O O Si O O Si O O O Si O O O Si O O O Si O O O O O Si O Si Si Si Si Si Si O O O O O Si Si O O O Si O O Si O Si Si O O Si O Si O O O O Si O O O O O Si O O O O Hf O O O O Hf O O Hf O Hf Hf O O O O O Hf O Hf O Hf O Hf Hf Hf O Hf O Hf O Hf O Hf O O Hf O O Hf O Hf O O O O O O Hf Hf Hf Hf O O O O Hf O O O O O O O O O Hf O O O V O O Lu Lu Lu V O O Lu O O O O O O Lu O O Lu O", "tags": "1101011001111011100000001111101011110001110010010010100110011011100100011222211212221212111121121112121222112221121122111211122112222222111122121111111111111111111111", "positions_angstrom": [[9.106, 2.961, 12.52], [6.41, 0.309, 11.948], [9.562, 9.841, 6.367], [0.338, 7.87, 11.779], [8.583, 8.67, 5.759], [8.566, 1.496, 12.39], [8.117, 7.504, 16.489], [3.155, 3.699, 7.922], [9.185, 4.072, 5.662], [5.05, 0.594, 12.688], [2.546, 9.707, 10.419], [8.927, 9.665, 11.997], [7.576, 8.073, 9.598], [2.905, 9.26, 7.655], [6.023, 5.908, 12.889], [5.789, 3.168, 9.913], [2.661, 8.725, 9.165], [1.441, 1.63, 7.358], [7.373, 2.01, 5.842], [2.531, 6.176, 7.372], [7.741, 3.559, 6.293], [5.068, 5.57, 7.652], [2.299, 7.861, 5.432], [6.284, 1.317, 8.113], [8.146, 7.622, 14.897], [1.543, 3.087, 9.704], [9.131, 7.456, 9.786], [8.011, 5.953, 14.559], [4.47, 9.658, 13.264], [8.574, 0.166, 7.384], [2.596, 8.552, 15.405], [7.752, 3.458, 7.949], [4.724, 6.942, 10.348], [6.965, 2.447, 9.085], [7.605, 5.689, 12.937], [7.882, 0.345, 11.227], [7.122, 0.737, 6.857], [2.515, 6.272, 5.755], [0.587, 4.054, 7.378], [6.777, 8.255, 14.341], [3.914, 5.491, 9.832], [0.51, 5.577, 10.365], [2.121, 0.061, 5.454], [1.067, 1.28, 5.789], [9.369, 8.238, 12.503], [4.037, 5.784, 5.278], [10.129, 0.573, 5.455], [1.309, 7.783, 9.292], [3.575, 5.255, 8.207], [0.416, 9.106, 6.879], [10.241, 3.378, 11.478], [7.108, 8.424, 6.458], [3.911, 1.325, 11.821], [5.492, 5.781, 6.092], [1.964, 9.177, 6.329], [7.505, 9.585, 10.087], [4.906, 6.197, 15.486], [1.657, 3.068, 8.094], [7.347, 8.009, 8.018], [1.032, 4.145, 10.94], [6.351, 7.101, 10.239], [6.373, 9.893, 6.299], [4.061, 7.912, 9.263], [2.349, 4.162, 11.814], [0.163, 7.158, 10.231], [0.985, 2.749, 5.08], [1.237, 5.369, 5.207], [7.965, 1.587, 10.052], [6.233, 7.219, 5.826], [6.572, 4.59, 5.766], [0.334, 4.105, 5.777], [1.997, 9.912, 14.758], [6.55, 9.277, 18.111], [2.914, 8.285, 22.033], [1.15, 3.352, 23.848], [4.662, 7.171, 22.32], [6.408, 5.765, 21.834], [1.237, 6.976, 20.136], [4.591, 4.415, 19.687], [8.167, 0.545, 23.785], [6.372, 0.226, 19.642], [4.658, 3.356, 23.847], [1.157, 0.543, 23.791], [4.656, 1.92, 22.322], [10.035, 6.855, 18.232], [1.162, 7.168, 22.327], [10.09, 5.681, 19.796], [8.154, 3.354, 23.844], [6.117, 6.728, 18.043], [9.879, 9.355, 18.113], [1.142, 9.613, 19.995], [1.072, 1.7, 20.209], [9.905, 4.504, 23.422], [6.506, 1.54, 18.121], [6.206, 5.65, 19.762], [2.901, 0.508, 21.837], [9.902, 0.226, 19.724], [5.649, 3.564, 16.218], [1.055, 3.049, 18.628], [2.904, 4.503, 23.422], [2.803, 0.328, 19.691], [6.406, 3.036, 22.027], [1.13, 8.216, 18.351], [4.655, 5.795, 23.788], [1.152, 1.918, 22.32], [4.669, 8.604, 23.848], [8.27, 8.173, 18.423], [1.306, 4.468, 20.032], [6.407, 4.505, 23.416], [8.162, 8.604, 23.846], [6.413, 8.288, 22.025], [4.737, 8.284, 17.982], [9.97, 1.547, 18.171], [9.905, 5.764, 21.841], [2.965, 5.636, 19.643], [0.828, 2.705, 16.411], [9.915, 9.756, 23.417], [9.916, 8.286, 22.033], [2.288, 9.878, 17.818], [2.71, 1.846, 18.33], [4.478, 9.655, 19.46], [1.167, 8.601, 23.854], [8.674, 3.734, 16.398], [5.045, 7.423, 13.807], [8.211, 2.678, 18.244], [8.158, 1.92, 22.316], [6.415, 9.753, 23.417], [8.134, 6.705, 20.053], [4.683, 1.579, 20.137], [6.41, 0.511, 21.834], [8.153, 5.797, 23.794], [8.162, 7.171, 22.321], [4.659, 0.545, 23.79], [2.904, 3.032, 22.036], [9.911, 0.511, 21.83], [2.899, 5.76, 21.838], [3.38, 3.798, 14.753], [2.92, 7.516, 14.161], [4.06, 8.75, 16.146], [2.606, 4.472, 17.822], [1.156, 5.793, 23.798], [2.914, 9.754, 23.422], [8.16, 1.718, 20.124], [9.904, 3.038, 22.028], [3.969, 1.582, 16.185], [10.205, 3.716, 15.536], [6.944, 4.267, 18.476], [4.126, 7.394, 11.813], [2.618, 9.027, 12.354], [2.007, 0.854, 16.342], [4.699, 2.816, 18.25], [4.611, 2.726, 15.111], [9.896, 3.044, 13.998], [5.358, 1.761, 13.877], [2.723, 5.624, 15.944], [8.017, 4.186, 12.572], [0.534, 5.146, 15.468], [8.449, 6.887, 12.229], [3.047, 7.088, 18.215], [9.458, 8.218, 14.155], [1.558, 7.703, 16.319], [6.749, 5.42, 16.394], [9.655, 3.993, 18.898], [4.672, 6.944, 20.209], [3.847, 3.073, 10.702], [8.164, 9.61, 19.98]]}, "run_times": ["melt and quench of 2 cells with the learned potential PET-MAD, 64 runs (166 atoms): 2,154 to 5,784 s each on 4 vCPUs (AMD EPYC, Intel Xeon).", "r²SCAN relaxation, 128 runs (166 atoms): 105 to 1,331 s each on 16 vCPUs (AMD EPYC, Intel Xeon).", "HSE06 single point, 4 runs (166 atoms): 448 to 877 s each on 16 vCPUs (AMD EPYC, Intel Xeon)."]}